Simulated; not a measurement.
{"formula": "Sr2Mg4SnGe3", "space_group": "P-4m2", "property": "orbital make-up of the electronic states", "method": {"name": "r²SCAN, with Löwdin's projections of the states", "program": "our DFT code", "known_error": "In our tests on 61 crystals, our DFT code and VASP agreed within 0.05 eV on a centre and 1 point on a share nine times in ten, but another choice of orbitals often changes a share by 10 to 60% of itself, and typically moves a centre by 0.1 eV, or by 0.3 for an early metal's d and 0.7 for a metal's p."}, "notes": ["Our DFT code projects the states on free atoms' orbitals, made orthogonal by Löwdin's method, and our own script averages over energy, so counts and shares are approximate.", "A shell's centre is the mean energy of the middle 80% of its filled states, over all its element's atoms, and its marks are the means around their 10% and 90% points. Its count includes its share of the bonds, so a formally empty shell has one too.", "Energies are from the Fermi level, and states are counted down to −17 eV. A shell may have gaps between its marks, so its centre is a mean and needn't be a level. Weight in a distant band can pull a mark far out, and the centre too.", "Densities of states are of both spins, and are converged to about 5%, except beside narrow peaks and in dips. Those at the Fermi level are averaged over about 0.1 eV, so beside a steep edge they take in its tail.", "The rest of the states lies in shells that aren't named, such as most elements' outer s, or in no orbital, as between the atoms. Most metals' empty p shells aren't projected on, so their neighbours' counts and shares take in part of that weight.", "The empty d shell of Sr is projected on for the shares, and not for the counts.", "The d shell of Sr is wide enough to take in part of the neighbours' states, so its weight at the Fermi level can be too high.", "These states are calculated without spin–orbit coupling, which would split Sn 5p."], "values": {"filled_shells": {"Sn 5s": {"electrons_per_atom": 1.7, "centre_eV": -7.36, "lower_mark_eV": -9.7, "upper_mark_eV": -3.0}, "Sn 5p": {"electrons_per_atom": 3.5, "centre_eV": -2.49, "lower_mark_eV": -5.9, "upper_mark_eV": -0.7}, "Ge 4s": {"electrons_per_atom": 1.7, "centre_eV": -8.19, "lower_mark_eV": -9.4, "upper_mark_eV": -4.5}, "Ge 4p": {"electrons_per_atom": 4.2, "centre_eV": -2.03, "lower_mark_eV": -4.0, "upper_mark_eV": -0.6}}, "states_at_the_fermi_level_per_eV_per_atom": 0.18, "mean_states_per_eV_per_atom_in_ranges_from_the_fermi_level": {"−1.5 to 0 eV": 0.47, "−0.3 to 0 eV": 0.16, "0 to 0.3 eV": 0.12, "0 to 1.5 eV": 0.19}, "shares_at_the_fermi_level_percent": {"Ge 4p": 60, "Sn 5p": 19, "Sr 4d": 12, "Ge 4s": 3, "Sn 5s": 2, "the rest": 5}, "states_at_the_fermi_level_per_eV_per_atom_of_its_element": {"Sr 4d": 0.1, "Sn 5s": 0.028, "Sn 5p": 0.34, "Ge 4s": 0.017, "Ge 4p": 0.35}}, "structure": {"cell": {"a": 4.606, "c": 11.504}, "sites": [["Sr", "2g", 0, 0.5, 0.247], ["Mg", "1a", 0, 0, 0], ["Mg", "1b", 0.5, 0.5, 0], ["Mg", "2g", 0, 0.5, 0.6426], ["Sn", "1c", 0.5, 0.5, 0.5], ["Ge", "1d", 0, 0, 0.5], ["Ge", "2g", 0, 0.5, 0.8675]], "relaxed_in": "r²SCAN", "starting_structure": "a calculated one from the Alexandria database"}, "ground_state": {"method": "r²SCAN", "program": "our DFT code", "energy_above_hull_meV_per_atom": 44, "magnetic_order": "none"}, "notes_on_the_results": {"notes": ["Within 1.5 eV of the Fermi level the density of states, per eV and atom and averaged over about 0.1 eV, is highest (0.74) at −1.45 eV. It stays above half of that from −2.12 to −0.43 eV, which reaches beyond those 1.5 eV. Within 1.5 eV of the Fermi level it is lowest (0.092) at +0.65 eV."]}, "run_times": {"this_property": ["Our DFT code, r²SCAN single point with density of states, 2 runs (10 atoms, 192 k-points, 1,176-point k-mesh for the density of states): 30 to 32 s each on 16 vCPUs (AMD EPYC).", "Of these, the runs added for the analysis of the shells (methods run: r²SCAN) used 8.0 vCPU-minutes.", "Of these, the runs added for the analysis of the Fermi level (methods run: r²SCAN) used 8.5 vCPU-minutes.", "A calculation may also rest on runs that weren't added for it."]}}